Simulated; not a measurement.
{"formula": "Cs3Dy2US6", "space_group": "C2/m", "property": "band gap", "method": {"name": "HSE06, without phonons or spin–orbit coupling", "program": "our DFT code", "known_error": "We have no test on such magnets, and in our tests on four magnetic dioxides of actinides HSE06 missed the measured gap by 0.3 eV on average."}, "notes": ["The least direct gap is taken within one spin.", "HSE06's band edges were sought on its k-mesh, at points where the ground state's bands lie at or near their edges, and where its own levels pointed to a narrower gap. So a place that symmetry doesn't fix is usually taken from those bands, and is only rough.", "Real 4f levels can lie within the gap, and absorb light below it.", "HSE06 with spin–orbit coupling isn't set up here for magnets.", "Spin–orbit coupling, which is left out, splits a partly filled f shell, and may change this gap markedly.", "Coordinates of k are in the reciprocal axes of the conventional cell.", "The remaining notes are on the crystal's structure and ground state.", "Dy is calculated as trivalent, with its 4f electrons held in the core, so their moment and levels are left out. Its PAW file is pslibrary's, regenerated with an added f projector that was set by agreement with VASP.", "A partly filled 5f shell has several states in r²SCAN, and a calculation can end in one that is up to 0.1 eV per atom above the lowest, with another gap and another ranking of the magnetic orders.", "The ground state's moments on uranium are the spins alone, without the orbital moments that spin–orbit coupling brings. The real moments on uranium, and their order, may be quite different, or they may vanish.", "r²SCAN puts the filled 5f levels of uranium too high and the empty ones too low, which can close a gap, and then makes its magnetic order unreliable.", "The ground state's values with spin–orbit coupling are our DFT code's without it, plus the changes that VASP finds in r²SCAN, since our DFT code can't add it with our PAW files that hold 4f electrons in the core.", "r²SCAN+rVV10 can give a metal moments that are too large, or that the real one lacks, and can choose the wrong order."], "caution": "The crystal's structure or ground state is in some doubt; see the notes after the results.", "values": {"band_gap_eV": 0.75, "gap_type": "indirect", "valence_top_at": "near k = (0.34, 1, −0.36)", "conduction_bottom_at": "zone-boundary point k = (0, 1, 0)", "least_direct_gap_eV": 0.81, "least_direct_gap_at": "zone-boundary point k = (0, 1, 0)", "band_gap_with_spin_orbit_eV": null}, "structure": {"cell": {"a": 7.098, "b": 12.294, "c": 8.369, "beta": 106.42}, "sites": [["Cs", "2a", 0, 0, 0], ["Cs", "4g", 0, 0.3338, 0], ["Dy", "4h", 0, 0.1667, 0.5], ["U", "2d", 0, 0.5, 0.5], ["S", "4i", 0.221, 0, 0.6839], ["S", "8j", 0.2315, 0.3299, 0.6842]], "relaxed_in": "r²SCAN+rVV10", "starting_structure": "a calculated one from the Alexandria database"}, "ground_state": {"method": "r²SCAN+rVV10", "program": "our DFT code", "energy_above_hull_meV_per_atom": 7, "band_gap_eV": 0.0, "band_gap_with_spin_orbit_eV": 0.0, "magnetic_order_without_4f_moments": "ferromagnetic", "kind_of_order_is_decided_in_this_method": false}, "notes_on_the_results": {"notes": ["Both edges belong to the majority spin.", "The structure was relaxed as a metal's, since r²SCAN+rVV10 leaves it no gap.", "The remaining notes are on the crystal's structure and ground state.", "The magnetic order is undecided, since the lowest states are too close to rank with confidence.", "The ground state's bands, in r²SCAN+rVV10, touch or overlap only slightly, and that functional can close a real gap."]}, "run_times": {"this_property": ["Our DFT code, HSE06 single point with band energies, 2 runs (12 atoms, 48 k-points, spin-polarised): 12 min (bands at 5 k-points) and 13 min (bands at 8 k-points) on 16 vCPUs (Intel Xeon).", "Our DFT code, HSE06 single point with band energies (12 atoms, 48 k-points, bands at 8 k-points, spin-polarised): 4.5 min on 32 vCPUs (AMD EPYC).", "Our DFT code, PBEsol+U single point, 2 runs (12 atoms, 8 k-points, spin-polarised): 6 to 71 s each on 4 vCPUs (AMD EPYC).", "Our DFT code, PBEsol+U search for the lowest filling of the orbitals (12 atoms, 8 k-points, spin-polarised, light settings): 52 s on 4 vCPUs (AMD EPYC).", "Together these used 9.4 vCPU-hours."]}}